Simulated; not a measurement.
{"formula": "Zr2TaPd", "space_group": "P4/mmm", "property": "orbital make-up of the electronic states", "method": {"name": "r²SCAN, with Löwdin's projections of the states", "program": "our DFT code", "known_error": "In our tests on 61 crystals, our DFT code and VASP agreed within 0.05 eV on a centre and 1 point on a share nine times in ten, but another choice of orbitals often changes a share by 10 to 60% of itself, and typically moves a centre by 0.1 eV, or by 0.3 for an early metal's d and 0.7 for a metal's p."}, "notes": ["Our DFT code projects the states on free atoms' orbitals, made orthogonal by Löwdin's method, and our own script averages over energy, so counts and shares are approximate.", "A shell's centre is the mean energy of the middle 80% of its filled states, over all its element's atoms, and its marks are the means around their 10% and 90% points. Its count includes its share of the bonds, so a formally empty shell has one too.", "Energies are from the Fermi level, and states are counted down to −12 eV, or −17 for Zr 4d and Ta 5d. A shell may have gaps between its marks, so its centre is a mean and needn't be a level. Weight in a distant band can pull a mark far out, and the centre too.", "Densities of states are of both spins, and are converged to about 5%, except beside narrow peaks and in dips. Those at the Fermi level are averaged over about 0.1 eV, so beside a steep edge they take in its tail.", "The rest of the states lies in shells that aren't named, such as most elements' outer s, or in no orbital, as between the atoms. Most metals' empty p shells aren't projected on, so their neighbours' counts and shares take in part of that weight.", "These states are calculated without spin–orbit coupling, which would split Ta 5d."], "structure": {"cell": {"a": 3.319, "c": 7.033}, "sites": [["Zr", "2g", 0, 0, 0.254], ["Ta", "1c", 0.5, 0.5, 0], ["Pd", "1d", 0.5, 0.5, 0.5]], "relaxed_in": "r²SCAN", "starting_structure": "a calculated one from the Alexandria database"}, "values": {"filled_shells": {"Zr 4d": {"electrons_per_atom": 3.0, "centre_eV": -1.95, "lower_mark_eV": -4.3, "upper_mark_eV": -0.4}, "Ta 5d": {"electrons_per_atom": 4.0, "centre_eV": -1.56, "lower_mark_eV": -3.3, "upper_mark_eV": -0.4}, "Pd 4d": {"electrons_per_atom": 9.2, "centre_eV": -3.81, "lower_mark_eV": -4.6, "upper_mark_eV": -2.4}}, "states_at_the_fermi_level_per_eV_per_atom": 0.79, "mean_states_per_eV_per_atom_in_ranges_from_the_fermi_level": {"−1.5 to 0 eV": 0.98, "−0.3 to 0 eV": 0.76, "0 to 0.3 eV": 0.77, "0 to 1.5 eV": 0.92}, "shares_at_the_fermi_level_percent": {"Zr 4d": 43, "Ta 5d": 35, "Pd 4d": 6, "the rest": 16}, "states_at_the_fermi_level_per_eV_per_atom_of_its_element": {"Zr 4d": 0.68, "Ta 5d": 1.12, "Pd 4d": 0.18}}, "ground_state": {"method": "r²SCAN", "program": "our DFT code", "energy_above_hull_meV_per_atom": 63, "magnetic_order": "none"}, "notes_on_the_results": {"notes": ["Within 1.5 eV of the Fermi level the density of states, per eV and atom and averaged over about 0.1 eV, is highest (1.52) at +0.75 eV. It stays above half of that from +0.33 to +1.23 eV. Within 1.5 eV of the Fermi level it is lowest (0.45) at +1.45 eV."]}, "run_times": {"this_property": ["Our DFT code, r²SCAN single point with density of states (4 atoms, 605 k-points, 4,000-point k-mesh for the density of states): 22 s on 4 vCPUs (AMD EPYC)."]}}